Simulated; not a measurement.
{"formula": "Ba2CuMgFe2F14", "space_group": "C2/c", "property": "Bader charges", "method": {"name": "r²SCAN+U (U = 3 eV on Cu and 2.5 eV on Fe), with Bader's analysis of the density", "program": "our DFT code", "known_error": "In our tests on over 100 crystals, our DFT code's and VASP's mean charges of an element differed by 0.01 e in the median, and by about 0.3 e at most, in perchlorates, where our DFT code's match a calculation with all the electrons."}, "notes": ["Sites are numbered by element in the order of the structure's list, and are given only where an element's atoms differ by 0.05 e or more.", "A Bader charge is not an oxidation state: in a salt it's usually smaller, and in an alloy it also counts how the atoms share the space.", "Our own script averages the atoms' charges, and gives any maximum of the density on a bond between two like atoms of a non-metal or metalloid to those atoms.", "The remaining notes are on the crystal's structure and ground state.", "In our tests on five chlorides and bromides, the gap in r²SCAN with a U was up to 1.5 eV too narrow. We have tested no fluoride, whose gap may be several eV too narrow.", "r²SCAN+U can choose the wrong magnetic order, or give one to a crystal that really has none.", "Where Cu is beyond divalent, the gap and the moments can be false: r²SCAN with a U gave both to LaCuO₃, whose films are paramagnetic metals (Wang et al., arXiv:2504.07369, 2025)."], "caution": "The crystal's structure or ground state is in some doubt; see the notes after the results.", "structure": {"cell": {"a": 13.926, "b": 5.197, "c": 14.483, "beta": 91.28}, "sites": [["Ba", "8f", 0.1866, 0.4296, 0.1205], ["Cu", "4a", 0, 0, 0], ["Mg", "4e", 0, 0.9453, 0.25], ["Fe", "8f", 0.1168, 0.4845, 0.3728], ["F", "8f", 0.0062, 0.382, 0.6636], ["F", "8f", 0.0484, 0.07, 0.1216], ["F", "8f", 0.0773, 0.3113, 0.4856], ["F", "8f", 0.1086, 0.1936, 0.2889], ["F", "8f", 0.1353, 0.2123, 0.9533], ["F", "8f", 0.1684, 0.3021, 0.7749], ["F", "8f", 0.2471, 0.4063, 0.408]], "relaxed_in": "r²SCAN+U (U = 3 eV on Cu and 2.5 eV on Fe)", "starting_structure": "a calculated one from the Materials Project"}, "values": {"mean_charges_e": {"Ba": 1.76, "Cu": 1.45, "Mg": 1.82, "Fe": 2.13, "F": -0.79}, "charges_of_unlike_sites_e": {"F1": -0.8, "F2": -0.8, "F3": -0.75, "F4": -0.81, "F5": -0.79, "F6": -0.8, "F7": -0.78}, "mean_basin_volumes_Å3": {"Ba": 22.9, "Cu": 9.0, "Mg": 5.1, "Fe": 7.2, "F": 13.4}}, "ground_state": {"method": "r²SCAN+U", "program": "our DFT code", "energy_above_hull_meV_per_atom": 22, "magnetic_order": "ferrimagnetic", "kind_of_order_is_decided_in_this_method": false}, "notes_on_the_results": {"notes": ["The remaining notes are on the crystal's structure and ground state.", "The magnetic order is undecided, since the lowest states are too close to rank with confidence."]}, "run_times": {"this_property": ["Our DFT code, r²SCAN+U single point with Bader charges (40 atoms, 80 k-points, spin-polarised): 2.6 min on 16 vCPUs (AMD EPYC)."]}}